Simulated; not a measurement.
{"formula": "BaMg2Bi2", "space_group": "P-3m1", "property": "phonon spectrum", "method": {"name": "harmonic phonons by finite displacements in r²SCAN+rVV10", "program": "The DFT code for the forces and phonopy 4.13 for the interpolation, with our own scripts for the force constants and sums", "known_error": "In our tests of r²SCAN on insulators without moments, the highest optical frequency at Γ, without any longitudinal shift, was typically 1.3% from the measured one (91 crystals) and the entropy at 298 K 1.2% (62), with nine in ten within about 6 and 4%, but one soft polar mode was 30% too low."}, "notes": ["The force constants are from frozen waves at 8 distinct wavevectors, on a superlattice that is at least 16 Å across.", "The LO–TO splitting is from Born charges and ε∞ found by perturbation theory with r²SCAN.", "The optical frequencies at Γ are without the shift of the longitudinal modes.", "The sums over the modes are given whether or not the crystal survives to each temperature, and leave out anharmonicity and thermal expansion.", "An instability between the calculated wavevectors could be missed, as could a weak one to a uniform strain.", "The Debye temperature is that of a Debye spectrum with the same mean frequency, and can lie far from the usual one, which rests on the sound waves.", "The dispersion's lines are in the reciprocal axes of the conventional cell, and run from Γ up to the wave that doubles the primitive cell. A point with * is interpolated, which is least sure for the lowest branches, and can make a real mode imaginary. At ζ = 0 the longitudinal modes have their shift for that direction.", "The vibrations are calculated without spin–orbit coupling, which can shift them with such heavy atoms.", "The remaining notes are on the crystal's structure and ground state.", "The ground state's two gaps alone don't show whether spin–orbit coupling has inverted the bands.", "Without spin–orbit coupling, the gap in r²SCAN+rVV10 of a compound of Pb, Bi or Po can be far wider than the real one, as it is in PbTe and Bi₂Te₃.", "With spin–orbit coupling a gap in r²SCAN+rVV10 is usually too narrow, unless the bands are inverted, so it needn't be nearer the real one than the gap without."], "values": {"has_imaginary_modes": false, "highest_frequency_cm-1": 254, "optical_frequencies_at_gamma_cm-1": [54, 54, 79, 79, 88, 96, 193, 193, 208, 211, 211, 233], "highest_longitudinal_frequency_at_gamma_cm-1": 246, "frequencies_at_zone_boundary_cm-1": {"A": [35, 35, 42, 42, 55, 71, 80, 80, 114, 193, 193, 210, 210, 210, 245], "L": [40, 43, 65, 67, 72, 80, 89, 90, 104, 179, 181, 191, 204, 230, 254], "M": [52, 53, 60, 64, 64, 83, 87, 94, 104, 179, 180, 191, 205, 228, 248]}, "dispersion_cm-1": {"(ζ, 0, 0)": {"ζ = 0": [0, 0, 0, 54, 54, 79, 85, 88, 96, 193, 208, 211, 211, 217, 233], "ζ = 1/8*": [19, 20, 34, 56, 58, 79, 80, 94, 95, 191, 200, 205, 209, 222, 234], "ζ = 1/4": [34, 39, 58, 61, 64, 76, 81, 92, 100, 185, 187, 196, 206, 227, 239], "ζ = 3/8*": [45, 53, 57, 62, 71, 81, 83, 93, 103, 179, 181, 193, 205, 229, 245], "ζ = 1/2": [52, 53, 60, 64, 64, 83, 87, 94, 104, 179, 180, 191, 205, 228, 248]}, "(ζ, ζ, 0)": {"ζ = 0": [0, 0, 0, 54, 54, 79, 85, 88, 96, 193, 208, 211, 211, 217, 233], "ζ = 1/6*": [36, 50, 61, 61, 66, 75, 83, 91, 100, 184, 189, 190, 207, 228, 236], "ζ = 1/4": [47, 57, 60, 69, 74, 83, 88, 91, 100, 180, 181, 183, 207, 230, 235], "ζ = 1/3*": [53, 55, 55, 78, 82, 86, 86, 95, 95, 176, 181, 181, 206, 232, 232], "ζ = 1/2": [52, 53, 60, 64, 64, 83, 87, 94, 104, 179, 180, 191, 205, 228, 248]}, "(0, 0, ζ)": {"ζ = 0": [0, 0, 0, 54, 54, 79, 79, 88, 117, 193, 193, 208, 211, 211, 246], "ζ = 1/8*": [11, 11, 17, 53, 53, 79, 79, 87, 116, 193, 193, 208, 211, 211, 246], "ζ = 1/4*": [21, 21, 33, 50, 50, 80, 80, 83, 115, 193, 193, 209, 210, 210, 245], "ζ = 3/8*": [29, 29, 46, 46, 47, 76, 80, 80, 114, 193, 193, 210, 210, 210, 245], "ζ = 1/2": [35, 35, 42, 42, 55, 71, 80, 80, 114, 193, 193, 210, 210, 210, 245]}}, "density_of_states": {"bin_width_cm-1": 20, "percent_of_modes": [0, 4, 17, 17, 18, 4, 0, 0, 4, 15, 8, 8, 5]}, "mean_frequency_cm-1": 124, "mean_frequency_by_element_cm-1": {"Ba": 80, "Mg": 197, "Bi": 74}, "debye_temperature_of_the_mean_frequency_K": 239, "widest_gap_cm-1": 59, "branch_groups": [{"branches": 9, "range_cm-1": [0, 117], "kinetic_energy_percent": {"Bi": 63, "Ba": 33}}, {"branches": 6, "range_cm-1": [176, 254], "kinetic_energy_percent": {"Mg": 94}}], "zero_point_energy_meV_per_atom": 23.1, "vibrational_free_energy_meV_per_atom": {"50 K": 22, "100 K": 15, "200 K": -12, "298 K": -51, "600 K": -214, "1000 K": -489}, "vibrational_entropy_J_per_K_mol_atoms": {"50 K": 7.8, "100 K": 18.4, "200 K": 33.1, "298 K": 42.5, "600 K": 59.5, "1000 K": 72.2}, "isochoric_heat_capacity_J_per_K_mol_atoms": {"50 K": 11.7, "100 K": 18.7, "200 K": 23.0, "298 K": 24.0, "600 K": 24.7, "1000 K": 24.9}, "isochoric_specific_heat_at_298_K_J_per_g_K": 0.199, "mean_on_site_force_constant_N_per_m": {"Ba": 56, "Mg": 58, "Bi": 83}, "rms_displacement_along_one_axis_at_298_K_Å": {"Ba": 0.11, "Mg": 0.119, "Bi": 0.103}, "rms_displacement_along_one_axis_at_0_K_Å": {"Ba": 0.041, "Mg": 0.063, "Bi": 0.036}, "rms_displacement_by_axis_at_298_K_Å": {"Ba": {"c": 0.111, "perpendicular to c": 0.11}, "Mg": {"c": 0.115, "perpendicular to c": 0.12}, "Bi": {"c": 0.102, "perpendicular to c": 0.103}}}, "structure": {"cell": {"a": 4.864, "c": 8.247}, "sites": [["Ba", "1a", 0, 0, 0], ["Mg", "2d", "1/3", "2/3", 0.3778], ["Bi", "2d", "1/3", "2/3", 0.7357]], "relaxed_in": "r²SCAN+rVV10", "starting_structure": "a measured one from the Crystallography Open Database"}, "ground_state": {"method": "r²SCAN+rVV10", "program": "dft", "energy_above_hull_meV_per_atom": 0, "magnetic_order": "none"}, "notes_on_the_results": {"notes": ["The zone's boundary is listed only where a wave doubles the cell. The softest mode there has 66% of its kinetic energy on Bi and 29% on Ba, and moves the atoms mostly perpendicular to c. Ba moves furthest."]}, "run_times": {"this_property": ["r²SCAN+rVV10 single point, 7 runs (5 atoms, 192 k-points): 9 to 28 s each on 4 vCPUs (AMD EPYC), summing to 2.6 min.", "r²SCAN+rVV10 single point, 34 runs: from 12 s (10 atoms, 96 k-points) to 35 s (20 atoms, 48 k-points) on 16 vCPUs (AMD EPYC), summing to 12 min.", "r²SCAN DFPT permittivity and Born charges with their ground state (5 atoms, 196 k-points, 847-point k-mesh for the density and further k-points of its own for the field's response): 58 s on 16 vCPUs (AMD EPYC).", "phonopy, phonon spectrum and thermal properties from given force constants (5 atoms): 2 s on 4 vCPUs (Intel Xeon).", "phonopy, phonon density of states from given force constants (5 atoms): 2 s on 4 vCPUs (Intel Xeon).", "phonopy, phonon dispersion from given force constants (5 atoms): 2 s on 4 vCPUs (Intel Xeon).", "Together these used 3.6 vCPU-hours."]}}